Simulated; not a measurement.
{"formula": "Sr3SnAs4", "space_group": "Pnma", "property": "Mössbauer parameters", "of": {"nucleus": "119Sn"}, "method": {"name": "r²SCAN+rVV10", "program": "dft", "known_error": "In our tests its isomer shifts missed 27 measured ones by 0.12 mm/s on average, and its splittings were typically a quarter off, and too large for tin(II)."}, "notes": ["The parameters are for atoms at rest. Velocities are for the γ ray of 23.87 keV. The splitting has the sign of eQVzz, for the excited level's tabulated quadrupole moment Q of −132 mb (Stone, IAEA, INDC(NDS)-0833, 2021).", "The isomer shift is against CaSnO₃ or SnO₂, from the density at the nucleus by a straight line that is fitted to the measured shifts of 27 sites. How well it ranks similar crystals hasn't been tested.", "Spin–orbit coupling is left out, which can move the gradients at and beside Sn. In our tests it moved some heavy elements' by next to nothing, and Bi's in Bi₂Se₃ by over half.", "Where the asymmetry is near 1, the signs and Vzz's axis say little."], "caution": "The crystal's structure or ground state is in some doubt; see the notes after the results.", "values": {"sites": {"Sn": {"isomer_shift_mm_per_s": 1.77, "quadrupole_splitting_mm_per_s": -0.42, "Vzz_1e21_V_per_m2": 4.55, "asymmetry": 0.82, "Vzz_axis": "along b"}}}, "structure": {"cell": {"a": 8.546, "b": 10.811, "c": 9.982}, "sites": [["Sr", "4c", 0.156, 0.25, 0.0903], ["Sr", "8d", 0.0514, 0.5536, 0.3102], ["Sn", "4c", 0.265, 0.25, 0.5425], ["As", "4c", 0.0205, 0.25, 0.3897], ["As", "4c", 0.1849, 0.25, 0.7879], ["As", "8d", 0.1304, 0.5327, 0.9603]], "relaxed_in": "r²SCAN+rVV10", "starting_structure": "a calculated one from the Alexandria database"}, "ground_state": {"method": "r²SCAN+rVV10", "program": "dft", "energy_above_hull_meV_per_atom": 83, "magnetic_order": "none"}, "notes_on_the_results": {"notes": ["By Löwdin's projections, Sn's valence shell holds 1.23 s and 2.32 p electrons, of which the p orbital along the axis of Vzz holds 0.76 electrons, and the two across it 0.78 each on average. These counts move charge from anions to cations, so they compare only between sites with like neighbours, and to about 0.03 electron. In our tests an imbalance of under 0.2 electron followed the gradient poorly. In a few test crystals an s electron was worth about +3.6 mm/s of shift, and a p electron −0.4.", "The remaining notes are on the crystal's structure and ground state.", "At its size, the gap in r²SCAN+rVV10 is typically 20 to 40% too narrow, by our tests, and can be under half the real one."]}, "run_times": {"this_property": ["r²SCAN+rVV10 single point with electric field gradients (32 atoms, 54 k-points): 34 s on 16 vCPUs (Intel Xeon).", "r²SCAN+rVV10 single point (32 atoms, 54 k-points): 54 s on 16 vCPUs (Intel Xeon).", "Together these used 23 vCPU-minutes."]}}